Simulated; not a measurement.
{"defect": "a vacancy of O", "passivant": "Cl", "place": "6.6 Å into the amorphous InGaZnO₄ from interface 1, amorphous InGaZnO₄ under amorphous SiO₂", "stack": "amorphous SiO₂ on amorphous InGaZnO₄ (model 2)", "series": ["the passivants of one O vacancy (at O110, a vacancy of O) in a stack of amorphous SiO₂ on amorphous InGaZnO₄ (model 2), by the passivant", "Cl at the O vacancy of amorphous InGaZnO₄ in a stack of amorphous SiO₂ on amorphous InGaZnO₄ (model 2), by its depth at interface 1, amorphous InGaZnO₄ under amorphous SiO₂"], "model": "The clean cell has 245 atoms and is 11.0 × 11.0 Å in the plane. It repeats 14 Å of amorphous InGaZnO₄ and 13 Å of amorphous SiO₂, with no vacuum. The periodic stack has 14 Å of amorphous InGaZnO₄ and 13 Å of amorphous SiO₂, with two abrupt interfaces and no hydrogen. Both glasses were melted and quenched together, with walls to keep their cations from mixing, on the learned potential NEP89, and then annealed on the learned potential PET-MAD, while a restraint kept the layers from polarising along the normal. This one was chosen from 8 that r²SCAN relaxed, by their energies, gaps, built-in fields and odd coordinations. r²SCAN aged it by keeping whichever of 280 local disturbances lowered it, and relaxed its atoms and its period at a fixed area. It is one model of many possible local structures.", "method": "Plane-wave PAW DFT in our DFT code, with waves that fade out about a cutoff of 510 eV and end at 561, the one k-point (¼, ¼, ¼) and 0.01 eV of Gaussian smearing. The meta-GGA r²SCAN and the screened hybrid HSE06 each relaxed all the atoms, at a fixed lattice. The learned potential PET-MAD, which knows no charge, relaxed 60 starts of the bare defect and 46 with the passivant, and proposed their forms. Rough neutral single points, and then the relaxed states' orbitals, suggested which charges could be stable with the Fermi level between about -0.2 and 2.9 eV on HSE06's scale below. No charge past ±4 was tried, nor past ±2 in a cell that differs from the clean one only by an O atom or an added H. r²SCAN relaxed the likeliest forms, and any that were built by rule, with the charge +2, +1, 0, −1 or −2 when bare and +3, +2, +1 or 0 with the passivant. In each charge that the bare defect or the passivated one held, it also relaxed any new form among the lowest two that another learned potential found from those forms and 32 or more distortions. For the bare and the passivated defect that search had two rounds, whose starts and forms are counted together, repeats included. The second had more and other distortions, and handed up to twice as many forms to r²SCAN. HSE06 relaxed the lowest of them, and further starts. Each charge's lowest state was then solved again with a free spin and a search for lower electronic states. A charge counts only if it stays at the defect, and its periodic images are removed by this study's own solution of Komsa and Pasquarello's model for layered dielectrics. The single points are only of the charges that HSE06 holds. So small a cell can't show a shallow level. A layer's band edges are calculated apart, in the same functional on a k-mesh, and lined up by the potential at its inner atoms. They are the bulk material's, and lack a thin layer's confinement, though a monolayer's are those of the lone sheet. A crystal's have r²SCAN's shift from spin–orbit coupling, which nothing else has, and a glass's lie in the tails of its bands. No energy has vibrations or temperature.", "known_errors": "Against 10 measured activation energies of H₂'s reaction with dangling bonds and of the H's loss, with zero-point terms, HSE06 was 0.35 eV off on average (16% of their size). That missed our marks, but beat predicting no change between like cases. The others' mean misses were: HISS 0.36 eV (17%), r²SCAN 0.39 eV (18%). At the Si and Ge of a channel, its barriers counted from H₂ in the gas were on average 0.33 eV too low (21%), and its energies to free an H atom 0.48 eV too high (18%). Some of the measured barriers count from H₂ dissolved in the oxide, which could move that first error by 0.1 eV (6%) either way. Those are all in Si, SiGe, SiC or SiO₂, and no other material's, passivant's or step's energy was checked. r²SCAN's anharmonic X–H stretches were on average 2.6% from 12 measured ones, some of them on free surfaces. That failed our check, as it did no better between like cases than predicting no change. Against 10 measured levels of dangling bonds at Si and SiC under SiO₂, HSE06 was 0.58 eV off on average (28% of the gap). That failed our check, as it did no better between like cases than predicting no change. On Si its +1/0 levels were on average 0.31 eV too low (28%), and its 0/−1 levels 0.13 eV too high (12%). On SiC those of a C adatom over a second-layer C, which may not be the measured centre, were 2.01 eV too high (62%). Against 46 measured levels of main-group defects in bulk crystals, placed in the middle of such stacks' channels, HSE06 gave a value for 43, and was 0.13 eV off on average (7% of the gap). That missed our marks, but beat predicting no change between like cases. Against 24 measured levels of transition metals placed likewise, HSE06 was 0.18 eV off on average (13% of the gap). That passed our check. Against 9 measured levels in insulators, which are less surely assigned, HSE06 gave a value for 7, and was 0.54 eV off on average (8% of the insulator's calculated gap), mostly too low. That missed our marks, but beat predicting no change between like cases. Against 36 measured valence offsets at insulators, HSE06 was 0.73 eV off on average (36% of their size), mostly too low. That missed our marks, but beat predicting no change between like cases. HSE06's isotropic hyperfine couplings were a median of 22% from 9 measured ones. That missed our marks, but beat predicting no change between like cases. This stack's HSE06 barrier for holes from amorphous InGaZnO₄ into amorphous SiO₂, as a mean over its interfaces, is 0.48 eV (30%) under one laboratory's measurement. A 4×4 k-mesh moved r²SCAN's formation energies of seven defects by up to 0.03 eV (about 1%) in a stack on Si that is 12 Å wide, and a Si vacancy's by 0.18 eV (about 5%) in one of 11 Å. The search for forms had one round unless the method says two, and it can miss a lower one, above all in a glass. After one round, a harder search put some charge over 0.1 eV lower in r²SCAN in 18 of 70 random defects, by 0.55 eV on average (19% of those formation energies) and up to 1.3. After two, a third round did so in 8 of 50 others, by 0.47 eV on average (23% of those formation energies) and up to 1.0. A state with fewer than two unpaired electrons had our DFT code's light search for lower electronic states, and its standard one lowered none of 180 such states. In 139 defects, VASP's r²SCAN levels on the same structures differed by 0.02 eV on average (0.8% of the first layer's HSE06 gap). In 73 cases drawn at random, a wider search from another seed found a passivated form over 0.1 eV lower in r²SCAN for 21, by up to 3.44 eV (74% of its binding energy). In 69 cases, VASP's r²SCAN binding energy on the same structures differed by 0.03 eV on average (0.5%).", "notes": ["Bare: In r²SCAN charge +2 lies 0.90 eV lower, by its relaxation alone, once the defect has moved to a site nearby, which isn't counted here.", "Bare: In charge +2 and 0 the atoms ended in different forms in HSE06 and r²SCAN, so part of their difference is one of structure.", "Bare: No vacancy was annealed. An ionic glass can close up around an ionised one, so charge +2 may reach lower forms, which would raise its levels. In two bulk cells of amorphous IGZO, anneals gained 0.5 to 0.9 eV, though much of that may have been the glass's own ageing.", "Bare: A level within about 1 eV of an edge of amorphous InGaZnO₄ may be that of a carrier which the glass traps by itself, beside the defect.", "With the passivant: Other charges were tried only in r²SCAN, which gave none that HSE06 took up. This cell can't show a shallow level."], "conventions": "Edges, levels and orbitals count from each functional's own valence edge of amorphous InGaZnO₄, where that layer comes nearest to the bare defect. A built-in field makes that edge vary with depth, which moves any energy that changes the charge. A binding energy is what it takes to remove the passivant, and a reaction energy is negative where passivation gives energy off. An energy at an edge or at mid-gap has the Fermi level there in amorphous InGaZnO₄, and each defect in its lowest held charge. Atoms keep their numbers in the clean stack, added ones follow those, and z runs across the layers. Each near atom is at its periodic image nearest the defect, so a bond may cross the cell's edge. An IAO charge is an atom's charge in our DFT code's intrinsic atomic orbitals.", "band_edges_eV": {"HSE06": {"amorphous InGaZnO₄": {"valence": 0.0, "conduction": 2.62}, "amorphous SiO₂": {"valence": -1.44, "conduction": 6.03}}, "HISS": {"amorphous InGaZnO₄": {"valence": 0.0, "conduction": 3.55}, "amorphous SiO₂": {"valence": -1.61, "conduction": 6.93}}, "TASK": {"amorphous InGaZnO₄": {"valence": 0.0, "conduction": 2.47}, "amorphous SiO₂": {"valence": -1.69, "conduction": 6.81}}, "r²SCAN": {"amorphous InGaZnO₄": {"valence": 0.0, "conduction": 1.51}, "amorphous SiO₂": {"valence": -1.44, "conduction": 4.92}}}, "binding_energy_eV": {"against a free Cl atom": {"with both in charge +1": {"HSE06": 4.22, "HISS": 4.55, "r²SCAN": 4.31}, "at the valence edge": {"HSE06": 1.67, "r²SCAN": 2.64}, "at mid-gap": {"HSE06": 2.98, "HISS": 3.14, "r²SCAN": 3.4}, "at the conduction edge": {"HSE06": 3.57, "HISS": 3.46, "r²SCAN": 3.92}}}, "reaction_energy_at_mid-gap_eV": {"exchanging atoms with Cl₂ molecules": {"HSE06": -1.68, "HISS": -1.93, "r²SCAN": -2.1}, "from HCl, giving off 1/2 H₂": {"r²SCAN": -1.13}}, "effect on the gap of amorphous InGaZnO₄": {"bare, it has a deep level in the gap; with the passivant, it has the charge +1 across the gap, as a fixed charge or an ionised donor": ["HSE06", "HISS", "r²SCAN"]}, "lowest_held_charges_as_the_Fermi_level_rises_through_that_gap": {"bare": {"HSE06": ["+2", "0"], "HISS": ["+2", "0"], "TASK": ["+2", "0"], "r²SCAN": ["+2", "0"]}, "passivated": {"HSE06": ["+1"], "HISS": ["+1"], "r²SCAN": ["+1"]}}, "charge_transition_levels_eV": {"bare": {"+2/+1, which are never the lowest together in HSE06": {"HSE06": 2.55, "HISS": 3.19, "TASK": 1.84, "r²SCAN": 1.67}, "+2/0": {"HSE06": 2.26, "HISS": 2.83, "TASK": 1.51, "r²SCAN": 1.39}, "+1/0, which are never the lowest together in HSE06": {"HSE06": 1.98, "HISS": 2.46, "TASK": 1.19, "r²SCAN": 1.12}}, "passivated": "No deep level was found."}, "agreement_of_the_functionals": {"spread_of_the_binding_energy_at_mid-gap": "0.42 eV, or 14% of HSE06's binding energy", "all_give_the_reaction_with_the_elements_one_sign": true, "all_give_one_effect_on_the_gap": true}, "bare_at_mid-gap_in_HSE06": [{"charge": "+2", "net_spin_moment_mu_B": 0, "atoms": [{"atom": "Ga1", "bonds_angstrom": {"O88": 1.741, "O80": 1.755, "O214": 1.795}, "bond_angles_degrees": [109.6, 118.4, 131.1], "iao_charge": 0.98, "iao_charge_in_the_clean_stack": 1.02}, {"atom": "Ga4", "bonds_angstrom": {"O245": 1.802, "O208": 1.849, "O187": 1.872, "O239": 1.897}, "bond_angles_degrees": [87.0, 92.8, 102.1, 103.8, 129.9, 146.2], "iao_charge": 1.06, "iao_charge_in_the_clean_stack": 1.06}, {"atom": "Ga11", "bonds_angstrom": {"O77": 1.797, "O212": 1.873, "O191": 1.878, "O119": 1.966}, "bond_angles_degrees": [85.8, 98.0, 99.0, 99.3, 136.3, 149.2], "iao_charge": 1.08, "iao_charge_in_the_clean_stack": 1.08}, {"atom": "In25", "bonds_angstrom": {"O73": 2.063, "O239": 2.176, "O109": 2.184, "O115": 2.196, "O119": 2.296}, "iao_charge": 1.23, "iao_charge_in_the_clean_stack": 1.23}, {"atom": "In40", "bonds_angstrom": {"O215": 2.042, "O82": 2.113, "O122": 2.167, "O181": 2.185, "O78": 2.257}, "iao_charge": 1.24, "iao_charge_in_the_clean_stack": 1.24}, {"atom": "O214", "bonds_angstrom": {"Ga1": 1.795, "Zn57": 1.988, "Zn52": 1.992}, "bond_angles_degrees": [94.0, 113.5, 121.3], "iao_charge": -1.03, "iao_charge_in_the_clean_stack": -1.04}, {"atom": "Zn57", "bonds_angstrom": {"O214": 1.988, "O96": 1.991, "O85": 2.015, "O238": 2.023}, "bond_angles_degrees": [78.6, 87.2, 95.2, 109.0, 136.3, 136.5], "iao_charge": 1.52, "iao_charge_in_the_clean_stack": 1.52}, {"atom": "O88", "bonds_angstrom": {"Ga1": 1.741, "Zn51": 1.952}, "bond_angles_degrees": [113.9], "iao_charge": -1.02, "iao_charge_in_the_clean_stack": -1.1}], "distances_across_the_defect_angstrom": {"Ga4–In25": 3.58, "Ga4–Ga11": 3.81, "Ga1–Ga11": 3.9, "Ga11–In25": 3.93, "Ga1–Ga4": 4.13, "Ga1–In25": 4.24}, "new_bonds_angstrom": {"In40–O78": 2.26}, "broken_bonds_angstrom": {"In40–O214": 2.64, "Zn57–O88": 2.54}, "largest_move_of_a_host_atom_angstrom": {"within 5 Å": 0.54, "beyond": 0.39}, "included_correction_for_periodic_images_eV": 0.1}], "passivated_in_HSE06": [{"charge": "+1", "net_spin_moment_mu_B": 0, "atoms": [{"atom": "Cl246", "bonds_angstrom": {"Ga1": 2.256, "Ga4": 2.48}, "bond_angles_degrees": [119.5], "iao_charge": -0.11}, {"atom": "Ga8", "bonds_angstrom": {"O70": 1.838, "O69": 1.862, "O85": 1.871, "O188": 1.919}, "bond_angles_degrees": [89.2, 91.7, 100.7, 110.1, 122.5, 142.8], "iao_charge": 1.01, "iao_charge_in_the_clean_stack": 1.0}, {"atom": "O238", "bonds_angstrom": {"Zn60": 1.927, "Zn57": 1.967, "In27": 2.029}, "bond_angles_degrees": [93.0, 111.0, 122.4], "iao_charge": -1.12, "iao_charge_in_the_clean_stack": -1.06}, {"atom": "Ga11", "bonds_angstrom": {"O77": 1.816, "O191": 1.817, "O212": 1.931, "O76": 1.988}, "bond_angles_degrees": [89.7, 90.8, 110.2, 118.5, 120.0, 122.0], "iao_charge": 1.05, "iao_charge_in_the_clean_stack": 1.08}, {"atom": "O119", "bonds_angstrom": {"Ga15": 1.871, "Zn59": 1.914, "In25": 2.032}, "bond_angles_degrees": [97.9, 118.3, 138.0], "iao_charge": -0.97, "iao_charge_in_the_clean_stack": -0.89}, {"atom": "Ga12", "bonds_angstrom": {"O127": 1.811, "O77": 1.833, "O122": 1.846, "O86": 1.865}, "bond_angles_degrees": [95.9, 99.5, 106.4, 111.6, 121.6, 121.9], "iao_charge": 1.05, "iao_charge_in_the_clean_stack": 1.05}, {"atom": "O80", "bonds_angstrom": {"Ga1": 1.81, "Ga3": 1.906, "Zn55": 1.987}, "bond_angles_degrees": [106.3, 113.0, 116.9], "iao_charge": -0.9, "iao_charge_in_the_clean_stack": -0.8}, {"atom": "In24", "bonds_angstrom": {"O181": 2.096, "O79": 2.106, "O76": 2.202, "O99": 2.211, "O122": 2.216, "O212": 2.315}, "iao_charge": 1.25, "iao_charge_in_the_clean_stack": 1.24}], "new_bonds_angstrom": {"Ga1–Cl246": 2.26, "Ga2–O133": 2.02, "Ga4–Cl246": 2.48, "Ga11–O76": 1.99, "In24–O212": 2.31, "In29–O98": 2.35, "In40–O78": 2.21, "Zn55–O80": 1.99, "Zn59–O77": 1.98}, "broken_bonds_angstrom": {"Ga8–O238": 2.63, "Ga11–O119": 3.14, "Ga12–O80": 3.09, "In24–O77": 3.64, "In30–O191": 3.0, "Zn55–O133": 3.09, "Zn57–O214": 2.65, "Zn59–O86": 3.35}, "largest_move_of_a_host_atom_angstrom": {"within 5 Å": 1.29, "beyond": 0.98}, "included_correction_for_periodic_images_eV": -0.08, "near_atoms_angstrom": {"Cl246": [0.0, 0.0, 0.0], "Ga1": [-2.16, 0.63, 0.06], "Ga4": [1.62, 1.3], "O119": [1.68, -2.33, -0.14], "O208": [0.47, 2.71, -0.86], "In25": [0.85, -2.03, -1.97], "O77": [-0.27, -2.26, 1.94], "Ga11": [0.93, -1.11, 2.66], "O239": [2.29, -0.39, -2.14], "O212": [0.33, 0.66, 3.16], "O109": [-1.13, -2.96, -0.71], "O88": [-2.54, 1.52, -1.44], "O80": [-3.25, -0.76, 0.45], "O214": [-2.57, 1.66, 1.52], "O245": [3.11, 1.64, -0.36], "O191": [2.66, -1.06, 2.11], "Zn52": [-1.08, 2.09, 2.69], "Zn59": [0.35, -3.53, 0.56], "Ga3": [-2.88, -2.41, -0.42], "Ga12": [-1.97, -2.66, 2.52], "Ga15": [3.38, -2.36, 0.63], "Zn57": [-2.92, 3.27, -0.56], "O122": [-2.48, -1.27, 3.61], "O127": [-3.28, -3.12], "O76": [0.48, -1.8, 4.47], "O181": [-2.2, 1.37, 4.21], "In24": [-0.99, -0.21, 4.85], "O188": [-1.58, 2.46, -4.18], "O85": [-2.03, 4.15, -2.17], "Zn55": [-5.17, -0.37, 0.1], "In27": [4.65, 2.88, -1.17], "O86": [-1.55, -4.35, 3.2], "Ga8": [-3.11, 3.4, -3.5], "O99": [0.77, 0.56, 5.96], "O69": [-4.23, 1.96, -3.87], "O238": [-4.6, 3.88, -1.39], "O79": [-2.28, -0.92, 6.35], "Zn60": [-4.61, -5.47, -0.39], "O70": [-3.95, 4.73, -4.45]}}], "higher_forms_with_the_passivant": {"charge +1": {"r²SCAN": [{"eV_higher": 0.32, "net_spin_moment_mu_B": 0, "new_bonds_angstrom": {"Ga1–Cl246": 2.3, "Ga4–Cl246": 2.44, "Ga11–Cl246": 2.47, "In24–O212": 2.44, "In25–Cl246": 2.81, "In29–O98": 2.38, "In40–O78": 2.27, "Zn55–O80": 2.26, "Zn59–O77": 1.98}, "broken_bonds_angstrom": {"Ga12–O80": 2.75, "In24–O77": 3.38, "Zn59–O86": 3.19}}, {"eV_higher": 0.57, "net_spin_moment_mu_B": 0, "new_bonds_angstrom": {"Ga1–Cl246": 2.31, "Ga4–Cl246": 2.37, "Ga11–Cl246": 2.49, "In25–Cl246": 2.68}}, {"eV_higher": 0.84, "net_spin_moment_mu_B": 0, "new_bonds_angstrom": {"Ga1–O215": 2.12, "Ga4–Cl246": 2.31, "Ga11–Cl246": 2.46, "In25–Cl246": 2.65, "In40–O78": 2.2}}]}}, "charges_tried_and_not_held_with_the_passivant": {"r²SCAN": {"+3": "a hole lay in the stack's own filled states, wholly or in part", "+2": "a hole lay in the stack's own filled states, wholly or in part", "0": "an electron lay in the stack's own empty states, wholly or in part"}}, "run_times": ["r²SCAN relaxation in our DFT code, 35 runs (244 to 245 atoms): 64 to 727 s each on 16 vCPUs (AMD EPYC, AMD EPYC 9755, AMD EPYC 9R45, Intel Xeon, Intel Xeon 6975P-C).", "search of the defect's forms with the learned potential PET-MAD, 4 runs (244 to 245 atoms): 188 to 292 s each on 16 vCPUs (AMD EPYC, Intel Xeon).", "r²SCAN single point with a search for lower states in our DFT code, 5 runs (244 to 245 atoms): 119 to 449 s each on 16 vCPUs (AMD EPYC, Intel Xeon).", "r²SCAN rough single points on the proposed forms in our DFT code, 12 runs (244 to 245 atoms): 48 to 345 s each on 16 vCPUs (AMD EPYC, AMD EPYC 9R45, Intel Xeon, Intel Xeon 6975P-C, Intel Xeon Platinum 8259CL).", "relaxations with a learned potential, and not DFT, 8 runs (244 to 245 atoms): 8 to 16 s each on one shared H100.", "HSE06 relaxation in our DFT code, 2 runs (245 atoms): 499 to 579 s each on 16 vCPUs (AMD EPYC).", "HSE06 single point with a search for lower states in our DFT code, 4 runs (244 to 245 atoms): 35 to 46 s each on one H200.", "HSE06 relaxation in our DFT code, 7 runs (244 atoms): 22 to 42 s each on one H200.", "HISS single point with a search for lower states in our DFT code, 4 runs (244 to 245 atoms): 61 to 73 s each on one H200.", "TASK single point with a search for lower states in our DFT code, 4 runs (244 to 245 atoms): 170 to 403 s each on 16 vCPUs (AMD EPYC).", "HSE06 single point with a search for lower states in our DFT code (245 atoms): 819 s on 32 vCPUs (Intel Xeon).", "HISS single point with a search for lower states in our DFT code (245 atoms): 1,544 s on 32 vCPUs (Intel Xeon)."]}